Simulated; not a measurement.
{"formula": "Mg2RuIn", "space_group": "Imm2", "property": "Bader charges", "method": {"name": "r²SCAN, with Bader's analysis of the density", "program": "our DFT code", "known_error": "In our tests on over 100 crystals, our DFT code's and VASP's mean charges of an element differed by 0.01 e in the median, and by about 0.3 e at most, in perchlorates, where our DFT code's match a calculation with all the electrons."}, "notes": ["A Bader charge is not an oxidation state: in a salt it's usually smaller, and in an alloy it also counts how the atoms share the space.", "Our own script averages the atoms' charges, and gives any maximum of the density on a bond between two like atoms of a non-metal or metalloid to those atoms.", "Electrons between the atoms, as in an electride, count as an atom's unless the density has a maximum there."], "structure": {"cell": {"a": 3.535, "b": 4.422, "c": 8.966}, "sites": [["Mg", "2a", 0, 0, 0], ["Mg", "2b", 0, 0.5, 0.2343], ["Ru", "2a", 0, 0, 0.5009], ["In", "2b", 0, 0.5, 0.7616]], "relaxed_in": "r²SCAN", "starting_structure": "a calculated one from the Alexandria database"}, "values": {"mean_charges_e": {"Mg": 1.54, "Ru": -2.19, "In": -0.89}, "mean_basin_volumes_Å3": {"Mg": 6.0, "Ru": 31.4, "In": 26.7}}, "ground_state": {"method": "r²SCAN", "program": "our DFT code", "energy_above_hull_meV_per_atom": 37, "magnetic_order": "none"}, "run_times": {"this_property": ["Our DFT code, r²SCAN single point with Bader charges (4 atoms, 3,072 k-points): 38 s on 4 vCPUs (AMD EPYC)."]}}